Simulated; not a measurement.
{"formula": "C3H9BF3P", "space_group": "P2_1/m", "property": "orbital make-up of the electronic states", "method": {"name": "r²SCAN+rVV10, with Löwdin's projections of the states", "program": "our DFT code", "known_error": "In our tests on 61 crystals, our DFT code and VASP agreed within 0.05 eV on a centre and 1 point on a share nine times in ten, but another choice of orbitals often changes a share by 10 to 60% of itself, and typically moves a centre by 0.1 eV, or by 0.3 for an early metal's d and 0.7 for a metal's p."}, "notes": ["Our DFT code projects the states on free atoms' orbitals, made orthogonal by Löwdin's method, and our own script averages over energy, so counts and shares are approximate.", "A shell's centre is the mean energy of the middle 80% of its filled states, over all its element's atoms, and its marks are the means around their 10% and 90% points. Its count includes its share of the bonds, so a formally empty shell has one too.", "Energies are from the valence-band top, and states are counted down to −12 eV. A shell may have gaps between its marks, so its centre is a mean and needn't be a level. Weight in a distant band can pull a mark far out, and the centre too.", "The shares of the highest filled and the lowest empty state are means over any states that are degenerate with them. Those within 0.3 eV can differ, since a flatter band nearby can outweigh that state.", "The rest of the states lies in shells that aren't named, such as most elements' outer s, or in no orbital, as between the atoms.", "The remaining notes are on the crystal's structure and ground state.", "In a crystal of molecules, the gap in r²SCAN+rVV10 was typically 35 to 45% narrower than by G₀W₀ in our tests."], "caution": "Some of these results are doubtful; see the notes after them.", "structure": {"cell": {"a": 5.693, "b": 8.876, "c": 6.605, "beta": 114.44}, "sites": [["C", "2e", 0.2244, 0.25, 0.4212], ["C", "4f", 0.2618, 0.5878, 0.7409], ["H", "2e", 0.2278, 0.25, 0.5875], ["H", "4f", 0.1773, 0.4856, 0.7735], ["H", "4f", 0.2428, 0.5881, 0.5696], ["H", "4f", 0.3239, 0.1501, 0.401], ["H", "4f", 0.4657, 0.5921, 0.8536], ["B", "2e", 0.8937, 0.25, 0.9035], ["P", "2e", 0.898, 0.25, 0.2117], ["F", "2e", 0.1502, 0.25, 0.9278], ["F", "4f", 0.2322, 0.6204, 0.2079]], "relaxed_in": "r²SCAN+rVV10", "starting_structure": "a measured one from the Crystallography Open Database"}, "values": {"filled_shells": {"C 2p": {"electrons_per_atom": 3.5, "centre_eV": -3.5, "lower_mark_eV": -5.5, "upper_mark_eV": -1.9}, "H 1s": {"electrons_per_atom": 0.7, "centre_eV": -5.12, "lower_mark_eV": -11.6, "upper_mark_eV": -2.2}, "B 2p": {"electrons_per_atom": 1.1, "centre_eV": -5.1, "lower_mark_eV": -7.2, "upper_mark_eV": -0.9}, "P 3p": {"electrons_per_atom": 2.7, "centre_eV": -3.64, "lower_mark_eV": -11.1, "upper_mark_eV": -0.2}, "F 2p": {"electrons_per_atom": 5.5, "centre_eV": -3.71, "lower_mark_eV": -6.3, "upper_mark_eV": -1.9}}, "shares_within_0.3_eV_of_the_valence_band_top_percent": {"P 3p": 32, "F 2p": 29, "C 2p": 15, "B 2p": 8, "H 1s": 7, "the rest": 9}, "shares_within_0.3_eV_of_the_conduction_band_bottom_percent": {"P 3p": 26, "H 1s": 14, "B 2p": 13, "C 2p": 9, "F 2p": 3, "the rest": 36}, "shares_of_the_highest_filled_state_percent": {"P 3p": 32, "F 2p": 30, "C 2p": 15, "B 2p": 8, "H 1s": 6, "the rest": 8}, "shares_of_the_lowest_empty_state_percent": {"P 3p": 27, "B 2p": 17, "H 1s": 10, "C 2p": 6, "F 2p": 3, "the rest": 37}}, "ground_state": {"method": "r²SCAN+rVV10", "program": "our DFT code", "energy_above_hull_meV_per_atom": 0, "magnetic_order": "none"}, "notes_on_the_results": {"notes": ["What a shell has below the lowest energy that is counted, as in the 2s bands of N, O and F, is left out, so its count can be short. That limit may run through a band here, so the marks and centres of H 1s and P 3p may depend on it.", "The remaining notes are on the crystal's structure and ground state.", "Its volume ends 7% smaller than in the measured structure from which it began. The calculation leaves out thermal and zero-point expansion."]}, "run_times": {"this_property": ["Our DFT code, r²SCAN+rVV10 single point with density of states (34 atoms, 60 k-points, 693-point k-mesh for the density of states): 60 s on 16 vCPUs (Intel Xeon)."]}}